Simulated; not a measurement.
{"formula": "Ag2Zn3", "space_group": "I4/mmm", "property": "relaxed structure and formation energy", "method": {"name": "r²SCAN", "program": "dft", "known_error": "On alloys and other crystals with few anions or none in our tests, it missed measured formation enthalpies by 0.05 eV per atom and volumes by 1.5% on average. Its competing phases and elements may have used any of our builds. Put on one zero, their energies agreed within 0.13 meV per atom in nine of ten, but about one magnetic run in fifty ended in another state."}, "notes": ["DFT took every step of the relaxation. No distortion of lower symmetry was looked for, except any that an order of spins or orbitals brings, so the crystal may be unstable against one.", "The hull is built from a list of measured and predicted phases of these elements, in the same method. Most of those were relaxed by a learned potential and then loosely by DFT, which in a few left the potential's cell as it was.", "In our tests the cohesive energies of 22 transition metals missed by 0.4 eV per atom on average, and a compound carries its elements' errors in proportion.", "The states at the Fermi level are averaged over about 0.1 eV.", "A label such as Zn1 counts that element's sites, in the structure's order.", "The formation energy is relative to fcc Ag and hcp Zn."], "caution": "Some of these results are doubtful; see the notes after them.", "structure": {"cell": {"a": 2.942, "c": 17.611}, "sites": [["Ag", "4e", 0, 0, 0.3983], ["Zn", "2a", 0, 0, 0], ["Zn", "4e", 0, 0, 0.2043]], "relaxed_in": "r²SCAN", "before_relaxation": {"source": "a calculated one from the Alexandria database", "space_group": "I4/mmm", "cell": {"a": 2.938, "c": 18.442}, "sites": [["Ag", "4e", 0, 0, 0.3981], ["Zn", "2a", 0, 0, 0], ["Zn", "4e", 0, 0, 0.2043]]}}, "values": {"formation_energy_eV_per_atom": -0.024, "energy_above_hull_meV_per_atom": 26, "cohesive_energy_eV_per_atom": 2.05, "band_gap_eV": 0.0, "states_at_fermi_level_per_eV_per_atom": 0.21, "unenhanced_sommerfeld_coefficient_mJ_per_K2_per_mol_of_atoms": 0.49, "density_g_per_cm3": 8.97, "volume_Å3_per_atom": 15.25, "magnetic_order": "none", "dimensions_of_bonding": 3, "is_polar": false, "nearest_neighbours_Å": {"Zn–Zn": 2.63, "Ag–Zn": 2.74}, "neighbours": {"Ag": "8 Zn (4 at 2.74 and 4 at 2.76 Å) and 4 Ag at 2.94 Å [cuboctahedron]", "Zn1": "8 Ag at 2.74 Å and 4 Zn at 2.94 Å [cuboctahedron]", "Zn2": "8 Zn (4 at 2.63 and 4 at 2.94 Å) and 4 Ag at 2.76 Å [cuboctahedron]"}, "lowest_mixture_of_other_formulas": [{"formula": "Ag6Zn7", "space_group": "R-3m", "share_of_atoms": 0.52, "formation_energy_eV_per_atom": -0.052, "structure_is_from": "Alexandria"}, {"formula": "AgZn2", "space_group": "Fd-3m", "share_of_atoms": 0.48, "formation_energy_eV_per_atom": -0.048, "structure_is_by_analogy": true}], "energy_above_that_mixture_meV_per_atom": 26}, "notes_on_the_results": {"notes": ["Started from a learned potential's guess instead, DFT relaxes the crystal into another form, which isn't clearly lower.", "Another structure of this formula, one from Alexandria in space group C2/m, lies 5 meV per atom above the crystal, which counts as a tie, and has nearly the same volume.", "No lower state came from starting with parallel spins."]}, "run_times": {"relaxation_and_ground_state": ["The learned potential PET-MAD, first guess at the structure, which DFT may not use (5 atoms): 17 s on 4 vCPUs (AMD EPYC).", "r²SCAN single point, 10 runs (5 atoms): from 6 s (512 k-points, light settings) to 11 s (1,152 k-points) on 4 vCPUs (Intel Xeon), summing to 89 s.", "r²SCAN relaxation, 6 runs (5 atoms): from 8 s (576 k-points, 7 steps) to 40 s (512 k-points, 13 steps) on 4 vCPUs, summing to 2.3 min.", "r²SCAN single point with band energies (5 atoms, 675 k-points, bands at 292 k-points): 17 s on 4 vCPUs (Intel Xeon).", "Together these used 18 vCPU-minutes."]}}